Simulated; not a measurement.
{"formula": "Cs6Au3Br2Cl", "space_group": "C2/m", "property": "Bader charges", "method": {"name": "r²SCAN+rVV10, with Bader's analysis of the density", "program": "our DFT code", "known_error": "In our tests on over 100 crystals, our DFT code's and VASP's mean charges of an element differed by 0.01 e in the median, and by about 0.3 e at most, in perchlorates, where our DFT code's match a calculation with all the electrons."}, "notes": ["A Bader charge is not an oxidation state: in a salt it's usually smaller, and in an alloy it also counts how the atoms share the space.", "Our own script averages the atoms' charges, and gives any maximum of the density on a bond between two like atoms of a non-metal or metalloid to those atoms.", "The values leave out spin–orbit coupling.", "The remaining notes are on the crystal's structure and ground state.", "In our tests on compounds of Rh, Ir, Pd, Pt or Au with oxygen or a halogen, the gap in r²SCAN+rVV10 was typically 30 to 50% narrower than HSE06's, which may itself be too wide."], "structure": {"cell": {"a": 8.698, "b": 15.059, "c": 8.809, "beta": 109.22}, "sites": [["Cs", "4i", 0.2585, 0, 0.7483], ["Cs", "8j", 0.244, 0.3376, 0.7457], ["Au", "2a", 0, 0, 0], ["Au", "4g", 0, 0.3293, 0], ["Br", "4h", 0, 0.1658, 0.5], ["Cl", "2d", 0, 0.5, 0.5]], "relaxed_in": "r²SCAN+rVV10", "starting_structure": "a calculated one from the Alexandria database"}, "values": {"mean_charges_e": {"Cs": 0.81, "Au": -0.78, "Br": -0.83, "Cl": -0.85}, "mean_basin_volumes_Å3": {"Cs": 40.3, "Au": 51.0, "Br": 47.8, "Cl": 40.5}}, "ground_state": {"method": "r²SCAN+rVV10", "program": "our DFT code", "energy_above_hull_meV_per_atom": 78, "magnetic_order": "none"}, "notes_on_the_results": {"notes": ["The basins leave out 3% of the cell, where the density is under 0.001 electrons per bohr³."]}, "run_times": {"this_property": ["Our DFT code, r²SCAN+rVV10 single point with Bader charges (12 atoms, 84 k-points): 15 s on 16 vCPUs (Intel Xeon)."]}}